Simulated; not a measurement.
{"formula": "CaRuSb", "space_group": "P4/nmm", "property": "Mössbauer parameters", "of": {"nucleus": "99Ru"}, "method": {"name": "r²SCAN", "program": "dft", "known_error": "In our tests its isomer shifts missed 11 measured ones by 0.06 mm/s on average, of a range of 1.9."}, "notes": ["The parameters are for atoms at rest. Velocities are for the γ ray of 89.4 keV. The coupling is eQVzz, for the excited level's tabulated quadrupole moment Q of +231 mb (Stone, IAEA, INDC(NDS)-0833, 2021).", "The isomer shift is against Ru metal, from the density at the nucleus by a straight line that is fitted to the measured shifts of 11 sites. Four of those are complex ions, which we calculated in salts of our own choice. We haven't compared this nucleus's calculated couplings with measured ones.", "Spin–orbit coupling is left out, which can move the gradients at and beside Sb. In our tests it moved some heavy elements' by next to nothing, and Bi's in Bi₂Se₃ by over half."], "structure": {"origin_choice": 2, "cell": {"a": 4.461, "c": 6.915}, "sites": [["Ca", "2c", 0.25, 0.25, 0.3071], ["Ru", "2a", 0.75, 0.25, 0], ["Sb", "2c", 0.25, 0.25, 0.7929]], "relaxed_in": "r²SCAN", "starting_structure": "a calculated one from the Alexandria database"}, "values": {"sites": {"Ru": {"isomer_shift_mm_per_s": -0.62, "quadrupole_coupling_mm_per_s": 0.06, "Vzz_1e21_V_per_m2": 0.75, "asymmetry": 0, "Vzz_axis": "along c"}}}, "ground_state": {"method": "r²SCAN", "program": "dft", "energy_above_hull_meV_per_atom": 113, "magnetic_order": "none"}, "notes_on_the_results": {"notes": ["By Löwdin's projections, Ru's d orbitals hold 7.65 electrons, and dxy + dx²−y² − (dxz + dyz)/2 − dz² is −0.22, with z along the axis of Vzz. These counts move charge from anions to cations, so they compare only between sites with like neighbours, and to about 0.03 electron. A positive imbalance makes Vzz more positive, but uneven p orbitals, which aren't counted, often outweigh it."]}, "run_times": {"this_property": ["r²SCAN single point with electric field gradients (6 atoms, 2,704 k-points): 9 s on 16 vCPUs (AMD EPYC).", "r²SCAN single point with electric field gradients (6 atoms, 1,372 k-points): 12 s on 4 vCPUs (AMD EPYC).", "r²SCAN single point (6 atoms, 640 k-points): 14 s on 4 vCPUs (AMD EPYC).", "Together these used 4.1 vCPU-minutes."]}}